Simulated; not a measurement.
{"formula": "OsS2", "space_group": "Pa-3", "property": "effective masses", "method": {"name": "r²SCAN without spin–orbit coupling or phonons, as the bare bands' conductivity masses, averaged over each edge's carriers at 300 K", "program": "The DFT code and BoltzTraP2 26.3.1", "known_error": "We have no test on the edges of a gap that may lie between d levels, whose masses depend strongly on the functional."}, "notes": ["The distance to the next band is the least at one k-point, among the states within 0.1 eV of the edge.", "Spin–orbit coupling on its heavy atoms can change the masses markedly.", "Coordinates of k are in the reciprocal axes of the conventional cell.", "The remaining notes are on the crystal's structure and ground state.", "The ground state's two gaps alone don't show whether spin–orbit coupling has inverted the bands."], "caution": "Some of these results are doubtful; see the notes after them.", "structure": {"cell": {"a": 5.638}, "sites": [["Os", "4a", 0, 0, 0], ["S", "8c", 0.385, 0.385, 0.385]], "relaxed_in": "r²SCAN", "starting_structure": "a measured one from the Crystallography Open Database"}, "values": {"electron_mass_mₑ": 0.27, "electron_density_of_states_mass_mₑ": 0.26, "effective_density_of_conduction_states_at_300_K_per_cm3": 3.3e+18, "conduction_bottom_at": "Γ", "distance_to_the_next_conduction_band_eV": 1.93, "hole_mass_mₑ": 0.94, "hole_density_of_states_mass_mₑ": 3.1, "effective_density_of_valence_states_at_300_K_per_cm3": 1.4e+20, "valence_top_at": "near k = (0.45, 0, 0)", "distance_to_the_next_valence_band_eV": 0.0}, "ground_state": {"method": "r²SCAN", "program": "dft", "energy_above_hull_meV_per_atom": 0, "magnetic_order": "none"}, "notes_on_the_results": {"notes": ["The gap of these bands, 0.15 eV, is well under HSE06's with spin–orbit coupling, 0.67, but HSE06 can overstate the gaps of such compounds, so either may be the nearer.", "The remaining notes are on the crystal's structure and ground state.", "Learned potentials relaxed some other structures of this formula and put them higher, and DFT didn't calculate them, so one may still be lower.", "In r²SCAN, a gap as narrow as this crystal's is often half the real one, or less."]}, "run_times": {"this_property": ["r²SCAN single point with band energies, 2 runs (12 atoms, 128 k-points): 3 s (bands at 1 k-point) and 6 s (bands at 35 k-points) on 4 vCPUs (AMD EPYC).", "r²SCAN single point with band energies, 5 runs (12 atoms, 128 k-points): from 6 s (bands at 112 k-points) to 13 s (bands at 320 k-points) on 16 vCPUs, summing to 53 s.", "BoltzTraP2, band interpolation and Boltzmann transport (12 atoms, 5 bands, 547 irreducible k-points): 37 s on 4 vCPUs (AMD EPYC).", "Together these used 17 vCPU-minutes."]}}